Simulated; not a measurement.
{"formula": "Cu2HgSnTe3Se", "space_group": "Cm", "property": "effective masses", "method": {"name": "HSE06 with spin–orbit coupling and without phonons, as the bare bands' conductivity masses, averaged over each edge's carriers at 300 K", "program": "dft"}, "notes": ["Coordinates of k are in the reciprocal axes of the conventional cell.", "The remaining notes are on the crystal's structure and ground state.", "r²SCAN+rVV10 puts Cu's and Ag's filled d levels too high, so such a compound's gap is typically 0.6 to 1.1 eV too narrow, and can close."], "caution": "Some of these results are doubtful; see the notes after them.", "structure": {"cell": {"a": 8.655, "b": 8.669, "c": 7.407, "beta": 125.39}, "sites": [["Cu", "4b", 0, 0.2369, 0], ["Hg", "2a", 0.4895, 0, 0.4827], ["Sn", "2a", 0.0054, 0, 0.4811], ["Te", "2a", 0.6091, 0, 0.2001], ["Te", "4b", 0.1389, 0.2472, 0.775], ["Se", "2a", 0.1045, 0, 0.2092]], "relaxed_in": "r²SCAN+rVV10", "starting_structure": "a calculated one from the Open Quantum Materials Database"}, "values": {"electron_mass_mₑ": 0.17, "electron_mass_in_the_lightest_direction_mₑ": 0.14, "electron_mass_in_the_heaviest_direction_mₑ": 0.21, "electron_density_of_states_mass_mₑ": 0.16, "effective_density_of_conduction_states_at_300_K_per_cm3": 1.6e+18, "hole_mass_mₑ": 0.4, "hole_mass_in_the_lightest_direction_mₑ": 0.27, "hole_mass_in_the_heaviest_direction_mₑ": 0.66, "hole_density_of_states_mass_mₑ": 0.33, "effective_density_of_valence_states_at_300_K_per_cm3": 4.7e+18}, "ground_state": {"method": "r²SCAN+rVV10", "program": "dft", "energy_above_hull_meV_per_atom": 16, "magnetic_order": "none"}, "notes_on_the_results": {"notes": ["Electrons at 300 K, from the DFT code's levels in HSE06, with spin–orbit coupling. The sums are on a k-mesh of 143,616 points, calculated only where there are carriers. HSE06's levels were found at 617 distinct points, and give a gap of 0.12 eV. The electrons lie in one valley at the zone-boundary point k = (1, 0, −0.5). Another minimum is 0.06 eV further from the gap, in one valley at Γ.", "Over all their valleys, the conductivity mass is 0.14 mₑ at 14° from a, 0.18 at 14° from the normal to the ab plane and 0.21 along b, with a harmonic mean of 0.17. The density-of-states mass is 0.16 mₑ, and so the complexity factor is 0.9, which is that mass over the conductivity mass's harmonic mean in all three directions, both unrounded, to the power 3/2. Among the calculated states within 0.1 eV of the edge and the valleys within 0.2 eV, the next band lies at least 1.96 eV higher at the same wavevector.", "HSE06 can misplace one valley against another by 0.1 eV. The assured values, the least that such an error leaves, are 0.086 mₑ for the density-of-states mass and 0.8 for the complexity factor, with no valley beyond 0.2 eV moved towards the edge. Within such an error, in any valley, the conductivity mass is about 0.096 to 0.18 mₑ as the harmonic mean, 0.083 to 0.15 in the lightest direction and 0.11 to 0.22 in the heaviest.", "By our limits, HSE06 was made self-consistent on a thinned k-mesh here. In our tests such a mesh left light masses up to 7% off where the direct gap was under 0.8 eV.", "The first two levels, usually one band's two spins, part away from the valley's centre, which puts the edge itself off that centre and 0.01 eV nearer the gap. The distance to the next band is taken from their mean.", "The least direct gap is only 0.19 eV. Light masses often go nearly as that gap, and then share HSE06's error in it. Their mean at 300 K can be well above the mass at the edge itself.", "Holes at 300 K, from the DFT code's levels in HSE06, with spin–orbit coupling. The sums are on a k-mesh of 46,240 points, calculated only where there are carriers. HSE06's levels were found at 734 distinct points, and give a gap of 0.13 eV. The holes lie in one valley at Γ.", "Over all their valleys, the conductivity mass is 0.27 mₑ normal to the bc plane, 0.44 along c and 0.66 along b, with a harmonic mean of 0.40. The density-of-states mass is 0.33 mₑ, and so the complexity factor is 0.8, which is that mass over the conductivity mass's harmonic mean in all three directions, both unrounded, to the power 3/2. Among the calculated states within 0.1 eV of the edge, the next band lies at least 0.05 eV lower at the same wavevector. At the centre of the edge's valley, the two are 0.07 eV apart.", "The first two levels, usually one band's two spins, part away from the valley's centre, which puts the edge itself off that centre and 0.02 eV nearer the gap. The distance to the next band is taken from their mean."], "on_the_method": {"known_error": "We have no test on so narrow a gap, and in our tests on 15 crystals without moments and with gaps over 1 eV, HSE06's electron masses were typically 10% from the measured ones, while holes' are less sure."}}, "run_times": {"this_property": ["HSE06 single point with band energies, 3 runs (8 atoms, 75 k-points): from 49 s to 52 s (both of those: bands at 5 k-points) on 16 vCPUs (AMD EPYC), summing to 2.5 min.", "HSE06 single point (8 atoms, 75 k-points): 1.7 min on 16 vCPUs (AMD EPYC).", "r²SCAN single point with band energies, 2 runs (8 atoms, 32 k-points, bands at 96 k-points): 33 to 72 s each on 4 vCPUs (AMD EPYC).", "HSE06+SOC single point with band energies, 152 runs (8 atoms, 32 k-points): from 3.8 min (bands at 1 k-point) to 11 min (bands at 10 k-points) on 16 vCPUs (AMD EPYC), summing to 19 h.", "Together these used 301 vCPU-hours."]}}